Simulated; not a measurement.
{"formula": "VO2", "space_group": "P4/ncc", "property": "electric field gradients and quadrupole couplings", "method": {"name": "r²SCAN+U (U = 1 eV on V)", "program": "dft", "known_error": "In our tests on 74 crystals, none a known magnet or with a U, 83 quadrupole couplings lay typically 10% from the measured ones, but small ones can be far off, and in four salts with nearly degenerate d orbitals Fe's Mössbauer splittings were mostly 1.6 to 3 times too large."}, "notes": ["The gradients are for atoms at rest. Vzz is the tensor's principal value of largest size. A coupling is the size of eQVzz/h, for the isotope's tabulated quadrupole moment Q (Stone, IAEA, INDC(NDS)-0833, 2021). A site's number counts its element's sites in the structure's order.", "The gradients are those of the magnetic state, whose order, uneven filling of the orbitals or slight distortion can give a site a gradient or an asymmetry that the structure's symmetry forbids. Where it makes a site's atoms differ, the largest is given. An NQR line leaves out the hyperfine field of that order, which would split it.", "The remaining notes are on the crystal's structure and ground state.", "r²SCAN+U can choose the wrong magnetic order, or give one to a crystal that really has none.", "A U can give moments to a compound with one d electron that really has none, as it does the metal SrVO₃, and VO₂, whose ions really pair."], "caution": "The crystal's structure or ground state is in some doubt; see the notes after the results.", "values": {"sites": {"V": {"Vzz_1e21_V_per_m2": 6.51, "asymmetry": 0.17, "Vzz_axis": "at right angles to c (towards a neighbouring O)", "isotope": "51V", "quadrupole_coupling_size_MHz": 8.19, "highest_NQR_line_MHz": 1.75}, "O1": {"Vzz_1e21_V_per_m2": 1.47, "asymmetry": 0.59, "isotope": "17O", "quadrupole_coupling_size_MHz": 0.911, "highest_NQR_line_MHz": 0.258}, "O2": {"Vzz_1e21_V_per_m2": -3.73, "asymmetry": 0.76, "isotope": "17O", "quadrupole_coupling_size_MHz": 2.31, "highest_NQR_line_MHz": 0.636}}}, "structure": {"origin_choice": 2, "cell": {"a": 8.463, "c": 7.63}, "sites": [["V", "16g", 0.0475, 0.7272, 0.1256], ["O", "16g", 0.0905, 0.0889, 0.3757], ["O", "16g", 0.0981, 0.744, 0.3756]], "relaxed_in": "r²SCAN+U (U = 1 eV on V)", "starting_structure": "a calculated one from the Materials Project"}, "ground_state": {"method": "r²SCAN+U", "program": "dft", "energy_above_hull_meV_per_atom": 15, "magnetic_order": "antiferromagnetic"}, "notes_on_the_results": {"notes": ["By Löwdin's projections, V's d orbitals hold 3.22 electrons, and dxy + dx²−y² − (dxz + dyz)/2 − dz² is +0.42, with z along the axis of Vzz. These counts move charge from anions to cations, so they compare only between sites with like neighbours, and to about 0.03 electron. A positive imbalance makes Vzz more positive, but uneven p orbitals, which aren't counted, often outweigh it.", "The remaining notes are on the crystal's structure and ground state.", "The crystal lies 15 meV per atom above another structure of this formula, one from our own calculations in space group P2_1/c.", "Another structure of this formula, a measured one (COD 3000344) in space group P2_1/c, lies 6 meV per atom below the crystal.", "The electrons with a U may settle in several states, and this is the lowest that a search found in this cell."]}, "run_times": {"this_property": ["r²SCAN+U single point with electric field gradients (48 atoms, 72 k-points, spin-polarised): 43 s on 16 vCPUs (AMD EPYC).", "r²SCAN+U single point (48 atoms, 72 k-points, spin-polarised): 66 s on 16 vCPUs (AMD EPYC).", "Together these used 29 vCPU-minutes."]}}